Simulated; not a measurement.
{"formula": "Rb2LaScSe4", "space_group": "P2/m", "property": "spin–orbit splittings at the band edges", "method": {"name": "r²SCAN with spin–orbit coupling", "program": "dft", "known_error": "In our tests on 11 semiconductors with no atom heavier than tellurium, r²SCAN's split-off energies were typically 5% under the measured ones (in Carrier and Wei, arXiv:cond-mat/0403409), while its gaps are usually too narrow, and its spin splittings have had only one test against measurement (Sakano et al., arXiv:1205.3005)."}, "notes": ["The bands, and so the gap, were made self-consistent with spin–orbit coupling, with no atom moved.", "The crystal has an inversion, which with time reversal keeps every level twofold, so no band's spins are split.", "Coordinates of k are in the reciprocal axes of the conventional cell.", "The remaining notes are on the crystal's structure and ground state.", "The gap in r²SCAN+rVV10 is typically 20 to 30% too narrow, by our tests."], "caution": "Some of these results are doubtful; see the notes after them.", "values": {"r²SCAN_gap_without_the_coupling_eV": 2.02, "r²SCAN_gap_with_the_coupling_eV": 1.91, "valence_top_at": "Γ", "conduction_bottom_at": "zone-boundary point k = (0.5, 0.5, −0.5)", "valence_spin_splitting_meV": 0, "valence_spin_splitting_coefficient_α_eV_Å": 0, "conduction_spin_splitting_meV": 0, "conduction_spin_splitting_coefficient_α_eV_Å": 0}, "structure": {"cell": {"a": 7.326, "b": 4.225, "c": 8.243, "beta": 107.1}, "sites": [["Rb", "1a", 0, 0, 0], ["Rb", "1e", 0.5, 0.5, 0], ["La", "1f", 0, 0.5, 0.5], ["Sc", "1g", 0.5, 0, 0.5], ["Se", "2m", 0.2564, 0, 0.6999], ["Se", "2n", 0.2893, 0.5, 0.3088]], "relaxed_in": "r²SCAN+rVV10", "starting_structure": "a calculated one from the Alexandria database"}, "ground_state": {"method": "r²SCAN+rVV10", "program": "dft", "energy_above_hull_meV_per_atom": 37, "magnetic_order": "none"}, "notes_on_the_results": {"notes": ["Without the coupling, the valence edge at Γ has three levels within 322 meV. With it, the second pair of levels there lies 172 meV lower than the first, and the third 527 meV lower. The closest fit to one threefold level has a split-off energy of 354 meV. That doesn't count as a value, since levels so far apart may be unrelated, and fit by chance.", "Without the coupling, the conduction edge isn't a threefold level that lies clear of the other bands, so it gets no split-off energy."]}, "run_times": {"this_property": ["r²SCAN single point, 2 runs (8 atoms): 13 s (36 k-points) and 29 s (168 k-points) on 4 vCPUs (Intel Xeon).", "r²SCAN single point with band energies, 2 runs (8 atoms, 36 k-points): 13 s (bands at 26 k-points) and 15 s (bands at 100 k-points) on 4 vCPUs (Intel Xeon).", "r²SCAN+SOC single point with band energies (8 atoms, 36 k-points, with a search for the band edges over many further k-points): 10 s on 16 vCPUs (Intel Xeon).", "Together these used 7.3 vCPU-minutes."]}}